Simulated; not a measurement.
{"formula": "Bi1.875As0.125S3", "space_group": "Pnma", "property": "random alloy", "of": {"alloy": "(Bi1-xAsx)2S3", "x": 0.062}, "method": {"name": "r²SCAN+rVV10 on a special quasirandom cell of 120 atoms, at 0 K and without the entropy of mixing; the gap is HSE06's without spin–orbit coupling, self-consistent on one k-point, plus what a dense mesh adds in the end members, and with degenerate band edges averaged", "program": "The DFT code, and icet 4.0 for the arrangement", "known_error": "In our tests on 56 compounds of Tl, Pb or Bi, HSE06 without spin–orbit coupling missed the measured gap by 0.5 eV on average, and was usually too wide."}, "notes": ["A point with no name holds a band edge of an end member, and in the alloy may lie on a valley's slope.", "In our tests two codes' mixing energies differed by up to 1.3 meV per atom, which here would be 0.06 eV in the interaction parameter.", "The cell holds only 3 As atoms, so it is a rough stand-in for a random alloy.", "As could take 2 kinds of site, and which it prefers wasn't sought.", "The formation energy is relative to rhombohedral Bi, grey As and orthorhombic S₈.", "Coordinates of k are in the reciprocal axes of the conventional cell."], "structure": {"cell": {"a": 11.36, "b": 3.965, "c": 11.105}, "sites": [[{"Bi": 0.938, "As": 0.062}, "4c", 0.0152, 0.25, 0.1739], [{"Bi": 0.938, "As": 0.062}, "4c", 0.3414, 0.25, 0.9655], ["S", "4c", 0.0488, 0.25, 0.6289], ["S", "4c", 0.2131, 0.25, 0.3073], ["S", "4c", 0.3774, 0.25, 0.5576]], "relaxed_in": "r²SCAN+rVV10", "starting_structure": "one between the relaxed Bi2S3 and As2S3, both begun in the structure of Bi2S3, which is a measured one from the Crystallography Open Database"}, "values": {"band_gap_eV": 1.99, "band_gap_with_spin_orbit_eV": 1.54, "gap_type": "indirect", "valence_top_at": "near k = (0.33, 0, 0)", "conduction_bottom_at": "Γ", "least_direct_gap_eV": 2.18, "gaps_to_the_conduction_edge_at_other_points_eV": {"near k = (0, 0.26, 0)": 2.15, "zone-boundary point k = (0.5, 0, 0.5)": 2.26}, "bowing_at_this_x_eV": null, "end_members_gaps_in_this_structure_eV": {"Bi2S3": 1.98}, "mixing_energy_meV_per_atom": 0.6, "interaction_parameter_eV_per_shared_site": 0.025, "formation_energy_eV_per_atom": -0.433, "density_g_per_cm3": 6.61, "volume_Å3_per_atom": 25.01, "volume_above_vegards_law_percent": 0.5}, "ground_state": {"method": "r²SCAN+rVV10", "program": "dft", "energy_above_hull_meV_per_atom": 3}, "notes_on_the_results": {"notes": ["The gap with spin–orbit coupling is HSE06's, less the 0.45 eV that the coupling takes from r²SCAN+rVV10's gap in this cell.", "The bowing has no value, since the end members' structures differ too much. Taken as they stand, the gaps would give 0.00 eV.", "That figure is of the gap from near k = (0.33, 0, 0) to Γ, which is 1.98 eV in Bi2S3 and 2.14 in As2S3.", "In the form that it relaxes to, As2S3 has a gap of 1.80 eV.", "As2S3 keeps this space group, but differs much from Bi2S3 in its atoms' places or its cell's shape, and the mixing energy and Vegard's law are taken from that form.", "By a learned potential, As2S3 would distort in this structure and gain 20 meV per atom. Its energy and volume leave that out, while the alloy's cell was free to distort, so the mixing energy may be too low, and the departure from Vegard's law may be the distortion's.", "The structure is the supercell's average, in Bi2S3's symmetry, and the atoms lie up to 0.41 Å from its sites. A learned potential took the relaxation's first steps, and DFT finished it."]}, "run_times": {"this_property": ["r²SCAN+rVV10 single point, 2 runs (20 atoms): 8 s (12 k-points) and 31 s (20 k-points, spin-polarised) on 4 vCPUs.", "r²SCAN+rVV10 relaxation (20 atoms, 20 k-points, 7 steps): 17 s on 4 vCPUs (AMD EPYC 9R45).", "r²SCAN+rVV10 relaxation (20 atoms, 90 k-points, 2 steps): 17 s on 16 vCPUs (AMD EPYC).", "r²SCAN+rVV10 single point with band energies, 3 runs (20 atoms, 20 k-points): from 5 s (bands at 22 k-points) to 8 s (bands at 59 k-points) on 16 vCPUs (AMD EPYC), summing to 20 s.", "r²SCAN+rVV10 single point with band energies, 2 runs (20 atoms, 20 k-points, bands at 10 k-points): 9 to 11 s each on 4 vCPUs (AMD EPYC).", "r²SCAN+rVV10+SOC single point with band energies, 2 runs (20 atoms, 12 k-points): 13 s (bands at 16 k-points) and 18 s (with a search for the band edges over many further k-points) on 16 vCPUs (AMD EPYC).", "The learned potential PET-MAD, first guess at the structure, which DFT may not use (20 atoms): 13 s on 4 vCPUs (Intel Xeon).", "r²SCAN+rVV10 single point, 4 runs (20 atoms): from 42 s (24 k-points, spin-polarised) to 54 s (48 k-points) on 4 vCPUs (Intel Xeon), summing to 3.2 min.", "r²SCAN+rVV10 relaxation, 5 runs: from 5 s (20 atoms, 24 k-points, 2 steps) to 5.0 min (120 atoms, 2×2×2 k-mesh, 6 steps) on 16 vCPUs, summing to 5.7 min.", "r²SCAN+rVV10 relaxation (20 atoms, 12 k-points, 9 steps): 56 s on 4 vCPUs (Intel Xeon).", "r²SCAN+rVV10 single point with band energies, 4 runs: from 7 s (20 atoms, 24 k-points, bands at 15 k-points) to 2.9 min (120 atoms, 1 k-point, bands at 8 k-points) on 16 vCPUs (Intel Xeon), summing to 3.5 min.", "r²SCAN+rVV10 single point with band energies, 3 runs (20 atoms): from 13 s (6 k-points, bands at 5 k-points) to 30 s (24 k-points, bands at 10 k-points) on 4 vCPUs (Intel Xeon), summing to 57 s.", "The learned potential PET-MAD, relaxations of the shaken end members, with the choice of their supercell (120 atoms): 2.4 min on 4 vCPUs (Intel Xeon).", "HSE06 single point with band energies, 2 runs (20 atoms, bands at 5 k-points): 24 s (24 k-points) and 24 s (32 k-points) on 32 vCPUs (Intel Xeon).", "HSE06 single point with band energies, 2 runs (20 atoms, 6 k-points, bands at 5 k-points): 41 to 61 s each on 16 vCPUs (Intel Xeon).", "icet and the learned potential PET-MAD, search for a special quasirandom structure, and its relaxation to start DFT from (120 atoms): 50 s on 4 vCPUs (Intel Xeon).", "r²SCAN+rVV10+SOC single point with band energies, 3 runs: from 13 s (20 atoms, 6 k-points, bands at 5 k-points) to 5.5 min (120 atoms, 1 k-point, bands at 2 k-points) on 16 vCPUs (Intel Xeon), summing to 6.0 min.", "HSE06 single point with unfolded bands (120 atoms, 1 k-point, bands at 5 k-points): 61 min on 32 vCPUs (Intel Xeon).", "Together these used 38 vCPU-hours.", "Of these, the runs added for a random alloy's supercell (methods run: r²SCAN+rVV10, a learned potential, HSE06, r²SCAN+rVV10+SOC) used 38 vCPU-hours.", "A calculation may also rest on runs that weren't added for it.", "Its runs, timed or not, include those on its pure end members."]}}